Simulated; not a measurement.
{"formula": "CaGa2Bi", "space_group": "P4/mmm", "property": "optical response and colour of a metal", "method": {"name": "r²SCAN", "program": "dft", "known_error": "In our tests on 21 metals, its reflectance near 633 nm missed the measured one by 4 percentage points in the median, but by 19 to 28 in copper, TiN and AuAl₂, and in an earlier test by 38 in VN."}, "notes": ["The spectrum is that of independent particles, without local fields or spin–orbit coupling. The free electrons' damping isn't calculated, but taken as 0.1 eV. The transitions between bands are smeared by 0.1 eV, and their lifetimes, which would smooth peaks and dips, are left out.", "A reflectance is a flat surface's at normal incidence, and the colour is that of its mirror reflection in daylight. They and ε are means over polarisations. The film is free-standing and has that mean ε, and the sunlight is AM1.5G. The sphere is far smaller than the wavelength, and a value for a range is a mean over photon energy.", "The lowest plasmon is taken as the first energy at which ε₁ rises through zero with an ε₂ under 2, or under 5 if that zero is sharp. The strongest peak of energy loss can lie far higher. Over 8 eV ε₁ often grazes zero, so the plasmon can be many eV wide, and another zero could have counted. Its energy hasn't been tested against measurement."], "structure": {"cell": {"a": 4.564, "c": 4.646}, "sites": [["Ca", "1a", 0, 0, 0], ["Ga", "2e", 0, 0.5, 0.5], ["Bi", "1c", 0.5, 0.5, 0]], "relaxed_in": "r²SCAN", "starting_structure": "a calculated one from the Alexandria database"}, "values": {"unscreened_plasma_energy_of_free_electrons_eV": 6.68, "least_unscreened_plasma_energy_over_polarisations_eV": 6.39, "polarisation_of_plasmon_and_onset": "along c", "lowest_plasmon_eV": 12.49, "interband_onset_eV": null, "reflectance_percent": {"450 nm": 74, "550 nm": 75, "633 nm": 75, "650 nm": 74}, "permittivity_at_633_nm": {"ε1": -20, "ε2": 23}, "interband_ε2": {"0.5 eV": 76, "0.75 eV": 93, "1 eV": 61, "1.25 eV": 36, "1.5 eV": 27, "2 eV": 21, "3 eV": 8.5, "5 eV": 5.2}, "plasmonic_quality_−ε1/ε2_at_633_nm": 0.89, "colour_CIELAB": {"L*": 89, "a*": 0, "b*": 1, "C*": 1}, "sunlight_absorbed_by_an_opaque_piece_percent": 22, "daylight_through_a_10_nm_film_percent": 19, "width_of_hyperbolic_range_eV": 0.0, "absorption_of_a_small_sphere_in_water_um2_per_um3": {"400 to 700 nm": 11, "700 to 1350 nm": 2.5}, "mean_interband_ε2_from_800_to_2500_nm": 59}, "ground_state": {"method": "r²SCAN", "program": "dft", "energy_above_hull_meV_per_atom": 187, "magnetic_order": "none"}, "notes_on_the_results": {"notes": ["The free electrons' plasma energy is 6.68 eV (6.4 across c and 7.2 along c). The plasmon is given for light polarised along c, where the crystal conducts best. With the transitions between bands, the lowest plasmon lies at 12.49 eV, where that polarisation's ε₁ rises through zero and ε₂, with the free electrons' part, is 0.26.", "Up to 8 eV, the mean ε₂ of the transitions between bands has a local peak of 98 at 0.7 eV. For light polarised along c, the ε₂ of the transitions between bands is already over 1 at 0.3 eV, the lowest energy that is looked at, so no onset is given. A clear window, in which it stays under 1 just above the plasmon, is looked for only where the plasmon lies under 5 eV.", "At 633 nm, depending on the polarisation, it reflects 73% across c and 78% along c, a contrast of 6 points by the unrounded values.", "The absorption of a small sphere of it in water has no strong, clear peak between 0.5 and 5 eV, but rises to 100 μm² per μm³ by 5 eV. The sphere's plasmon needs ε₁ near −3.5 and a small ε₂."]}, "run_times": {"this_property": ["r²SCAN single point with independent-particle optics (4 atoms, 588 k-points, 294-point k-mesh for the optics, 60 bands, k·p interpolation between the k-points): 49 s on 4 vCPUs (Intel Xeon)."]}}